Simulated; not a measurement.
{"formula": "SrBi2O6", "space_group": "P-31m", "property": "refractive index and optical absorption", "method": {"name": "r²SCAN by independent particles, moved to HSE06's gap, without excitons, local fields, phonons or spin–orbit coupling", "program": "dft", "known_error": "In our tests on 54 crystals with direct gaps over 1.2 eV, it missed the refractive index measured below the gap by 3% on average, while Abbe numbers were about a quarter too high, and absorption near the edge was often only half the measured."}, "notes": ["If p, d or f levels of Bi form a band edge, spin–orbit coupling mixes them, which can brighten a weak or forbidden transition, though not one that parity forbids.", "The onsets share the error of HSE06's gap. In our tests on 150 semiconductors to which it gave 1 to 4 eV, HSE06 missed the measured gap by 0.3 eV on average, and was up to about 1 eV too narrow in ionic ones.", "The remaining notes are on the crystal's structure and ground state.", "The gap in r²SCAN is typically 20 to 30% too narrow, by our tests."], "caution": "The crystal's structure or ground state is in some doubt; see the notes after the results.", "values": {"refractive_index_at_long_wavelengths": 2.01, "electronic_permittivity": 4.04, "refractive_index_at_589_nm": 2.1, "refractive_index_at_589_nm_by_polarisation": {"across c": 2.12, "along c": 2.04}, "birefringence_at_long_wavelengths": 0.083, "birefringence_at_589_nm": 0.087, "abbe_number": 14, "onset_of_direct_absorption_at_1_per_μm_eV": 3.02, "onset_above_band_gap_eV": 0.25, "onset_of_direct_absorption_at_10_per_μm_eV": 3.6, "direct_absorption_at_589_nm_per_μm": 0, "efficiency_of_an_ideal_solar_cell_0.5_μm_thick_by_direct_absorption_percent": 4.2}, "structure": {"cell": {"a": 5.571, "c": 5.368}, "sites": [["Sr", "1a", 0, 0, 0], ["Bi", "2d", "1/3", "2/3", 0.5], ["O", "6k", 0.3707, 0, 0.283]], "relaxed_in": "r²SCAN", "starting_structure": "a measured one from the Crystallography Open Database"}, "ground_state": {"method": "r²SCAN", "program": "dft", "energy_above_hull_meV_per_atom": 21, "magnetic_order": "none"}, "notes_on_the_results": {"notes": ["Every transition is moved up by 0.90 eV, which makes the least direct gap 2.91 eV, as in HSE06. The band gap in HSE06 is 2.77 eV, and without phonons nothing is absorbed between the two.", "The transition across r²SCAN's least direct gap, at Γ, is weak: its Kane energy 2|p|²/m is 0.37 eV, as a mean over polarisations (0.55 across c and 0.00 along c). That is summed over the 2 transitions within about 0.03 eV of the lowest. The first transition at that point whose mean Kane energy is 1 eV or more lies 0.49 eV higher.", "The polarisations' onsets lie close together: their spread, from where one reaches 1 per μm to where all do, is 0.05 eV.", "Up to 10 eV, the mean ε₂, smoothed, has peaks of 3.0 at 4.6 eV, 2.5 at 6.4 eV, 3.1 at 7.6 eV and 6.9 at 8.8 eV.", "Sunlight (AM1.5G) offers 3.4 mA/cm² above the band gap of 2.77 eV, of which a film 500 nm thick on a mirror, with no reflection at its front, absorbs 1.9. With only the radiative loss of a perfect absorber with that gap, a film's efficiency would be 4.2%.", "The remaining notes are on the crystal's structure and ground state.", "Learned potentials relaxed some other structures of this formula and put them higher, and DFT didn't calculate them, so one may still be lower."]}, "run_times": {"this_property": ["HSE06 single point with band energies (9 atoms, 80 k-points, bands at 1 k-point): 17 s on 16 vCPUs (AMD EPYC).", "r²SCAN single point with independent-particle optics, 2 runs (9 atoms, 150 k-points): 8 s (1 k-point for the optics, 19 empty bands) and 3.4 min (36 empty bands) on 4 vCPUs (AMD EPYC).", "Together these used 19 vCPU-minutes."]}}